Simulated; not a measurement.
{"formula": "Zr2TaPd9", "space_group": "P4/mmm", "property": "relaxed structure and formation energy", "method": {"name": "r²SCAN", "program": "dft", "known_error": "On alloys and other crystals with few anions or none in our tests, it missed measured formation enthalpies by 0.05 eV per atom and volumes by 1.5% on average. Its competing phases and elements may have used any of our builds. Put on one zero, their energies agreed within 0.13 meV per atom in nine of ten, but about one magnetic run in fifty ended in another state."}, "notes": ["A learned potential took the relaxation's first steps, and DFT finished it. No distortion of lower symmetry was looked for, except any that an order of spins or orbitals brings, so the crystal may be unstable against one.", "The values with spin–orbit coupling rest on a further run, with no atom moved and the spins started along c. All the others leave it out.", "The hull is built from a list of measured and predicted phases of these elements, in the same method. Most of those were relaxed by a learned potential and then loosely by DFT, which in a few left the potential's cell as it was.", "In our tests the cohesive energies of 22 transition metals missed by 0.4 eV per atom on average, and a compound carries its elements' errors in proportion.", "The states at the Fermi level are averaged over about 0.1 eV.", "A label such as Pd1 counts that element's sites, in the structure's order.", "The formation energy is relative to ω-Zr (lower in r²SCAN than its usual form), bcc Ta and fcc Pd (ferromagnetic in r²SCAN, unlike the real metal; the moments lower that metal by about 10 meV per Pd atom).", "Our list of phases has no other structure of this formula, so none was compared."], "caution": "Some of these results are doubtful; see the notes after them.", "values": {"formation_energy_eV_per_atom": -0.639, "energy_above_hull_meV_per_atom": 86, "cohesive_energy_eV_per_atom": 5.33, "band_gap_eV": 0.0, "states_at_fermi_level_per_eV_per_atom": 0.65, "unenhanced_sommerfeld_coefficient_mJ_per_K2_per_mol_of_atoms": 1.52, "density_g_per_cm3": 11.61, "volume_Å3_per_atom": 15.75, "magnetic_order": "ferromagnetic", "kind_of_order_is_decided_in_this_method": false, "net_moment_μB_per_formula_unit": 0.66, "formation_energy_with_spin_orbit_eV_per_atom": -0.64, "band_gap_with_spin_orbit_eV": 0.0, "dimensions_of_bonding": 3, "is_polar": false, "nearest_neighbours_Å": {"Pd–Pd": 2.77, "Ta–Pd": 2.77, "Zr–Pd": 2.81}, "neighbours": {"Zr": "12 Pd (4 at 2.81, 4 at 2.82 and 4 at 2.85 Å) [cuboctahedron]", "Ta": "12 Pd (8 at 2.77 and 4 at 2.81 Å) [cuboctahedron]", "Pd1": "8 Pd at 2.77 Å and 4 Ta at 2.81 Å [cuboctahedron]", "Pd2": "8 Pd (4 at 2.81 and 4 at 2.84 Å) and 4 Zr at 2.82 Å [cuboctahedron]", "Pd3": "4 Zr at 2.81 Å and 8 Pd (4 at 2.83 and 4 at 2.84 Å) [cuboctahedron]", "Pd4": "2 Ta at 2.77 Å, 8 Pd (2 at 2.77, 4 at 2.81 and 2 at 2.83 Å) and 2 Zr at 2.85 Å [cuboctahedron]"}, "shortest_distances_of_other_pairs_Å": {"Zr–Ta": 3.97, "Zr–Zr": 3.98, "Ta–Ta": 3.98}, "lowest_mixture_of_other_formulas": [{"formula": "ZrPd3", "space_group": "P6_3/mmc", "share_of_atoms": 0.667, "formation_energy_eV_per_atom": -0.847, "structure_is_from": "the Materials Project"}, {"formula": "TaPd3", "space_group": "I4/mmm", "share_of_atoms": 0.333, "formation_energy_eV_per_atom": -0.481, "structure_is_from": "the Materials Project"}], "energy_above_that_mixture_meV_per_atom": 86}, "structure": {"cell": {"a": 3.979, "c": 11.939}, "sites": [["Zr", "2g", 0, 0, 0.3327], ["Ta", "1a", 0, 0, 0], ["Pd", "1c", 0.5, 0.5, 0], ["Pd", "2e", 0, 0.5, 0.5], ["Pd", "2h", 0.5, 0.5, 0.3304], ["Pd", "4i", 0, 0.5, 0.1619]], "relaxed_in": "r²SCAN", "before_relaxation": {"source": "a calculated one from the Alexandria database", "space_group": "P4/mmm", "cell": {"a": 4.015, "c": 12.047}, "sites": [["Zr", "2g", 0, 0, 0.3325], ["Ta", "1a", 0, 0, 0], ["Pd", "1c", 0.5, 0.5, 0], ["Pd", "2e", 0, 0.5, 0.5], ["Pd", "2h", 0.5, 0.5, 0.3306], ["Pd", "4i", 0, 0.5, 0.1617]]}}, "notes_on_the_results": {"notes": ["The magnetic order is undecided, since the lowest states are too close to rank with confidence. DFT often gives a metal weak moments that the real one lacks, so this one's may not be real.", "Its states at the Fermi level have no value with spin–orbit coupling, since the ground state and the further runs with it and without it don't all have the same net moment, which may or may not be the coupling's doing.", "The moments vanish in a run with spin–orbit coupling, so the magnetic order that is given may exist only without it."]}, "run_times": {"relaxation_and_ground_state": ["The learned potential PET-MAD, first guess at the structure, which DFT may not use (12 atoms): 10 s on 4 vCPUs (AMD EPYC).", "r²SCAN single point, 9 runs (12 atoms): from 16 s (243 k-points, light settings) to 34 s (486 k-points) on 4 vCPUs, summing to 3.5 min.", "r²SCAN single point, 9 runs (spin-polarised): from 18 s (12 atoms, 486 k-points) to 1.7 min (24 atoms, 324 k-points) on 16 vCPUs (Intel Xeon), summing to 6.9 min.", "r²SCAN relaxation (12 atoms, 196 k-points, 5 steps): 12 s on 16 vCPUs (Intel Xeon).", "r²SCAN single point with band energies (12 atoms, 648 k-points, bands at 126 k-points, spin-polarised): 50 s on 16 vCPUs (Intel Xeon).", "r²SCAN single point with density of states (12 atoms, 150 k-points, 1,200-point k-mesh for the density of states, spin-polarised): 25 s on 16 vCPUs (Intel Xeon).", "r²SCAN+SOC single point with density of states, 2 runs (12 atoms, 150 k-points, 1,200-point k-mesh for the density of states): 2.0 min each on 16 vCPUs (Intel Xeon).", "r²SCAN+SOC single point with density of states (12 atoms, 150 k-points, 1,200-point k-mesh for the density of states): 18 min on 16 vCPUs (Intel Xeon).", "Together these used 8.3 vCPU-hours."]}}